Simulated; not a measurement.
{"formula": "CuAlSiSe4", "space_group": "I-4", "property": "Pockels effect", "method": {"name": "r²SCAN perturbation theory for χ⁽²⁾, the Raman tensors, the Born charges and the vibrations at Γ, in a clamped cell at 0 K and at low optical frequency", "program": "The DFT code, with our own scripts for combining those by Veithen, Gonze and Ghosez's formula", "known_error": "In our tests on ten bulk crystals with gaps over 1.5 eV in r²SCAN, a main entry was typically 16% from the measured one and 0.6 to 1.3 times it, but three or four times off against films of AlN and GaN, and other entries were rougher."}, "notes": ["r is in Voigt's notation, with x, y and z along a, b and c. Symmetry gives the entries that aren't listed, and all change sign in the inverted crystal.", "Each largest value is over all polarisations of the light and directions of the field. The field's sense, which isn't given, is the one that makes r positive, and its parts' signs follow that.", "A field E changes the refractive index n by −n³rE/2.", "Copper's filled 3d levels lie too high in r²SCAN, which often makes the gap far too narrow, so the electrons' response may be several times too large.", "The remaining notes are on the crystal's structure and ground state.", "r²SCAN puts Cu's and Ag's filled d levels too high, so such a compound's gap is typically 0.6 to 1.1 eV too narrow, and can close."], "structure": {"cell": {"a": 5.627, "c": 10.281}, "sites": [["Cu", "2a", 0, 0, 0], ["Al", "2b", 0, 0, 0.5], ["Si", "2c", 0, 0.5, 0.25], ["Se", "8g", 0.2443, 0.2537, 0.367]], "relaxed_in": "r²SCAN", "starting_structure": "a calculated one, made by putting other elements into a structure from the Materials Project or the Crystallography Open Database and relaxing it with the learned potential PET-OMat"}, "values": {"largest_r_pm_per_V": 3.18, "largest_n3r_pm_per_V": 54.0, "largest_n3r_over_the_permittivity_along_the_field_pm_per_V": 6.39, "of_the_largest_r": {"light_polarised": "at θ = 51° from z and φ = −27° from x", "field": "at θ = 62° from z and φ = −32° from x", "electrons_part_pm_per_V": 2.53, "ions_part_pm_per_V": 0.65, "clamped_permittivity_along_the_field": 8.49, "vibrations_that_give_most": [{"frequency_cm-1": 74, "part_pm_per_V": 0.32, "kinetic_energy": "63% on Se and 33% on Cu"}, {"frequency_cm-1": 177, "part_pm_per_V": 0.17, "kinetic_energy": "61% on Se and 35% on Cu"}, {"frequency_cm-1": 342, "part_pm_per_V": 0.1, "kinetic_energy": "75% on Al and 21% on Se"}]}, "r_pm_per_V": {"r41": 2.45, "r63": 1.98, "r51": -1.5, "r13": -1.45}, "electrons_parts_pm_per_V": {"r41": 1.63, "r63": 1.68, "r51": -1.52, "r13": -1.57}, "ions_parts_pm_per_V": {"r41": 0.83, "r63": 0.3, "r51": 0.02, "r13": 0.12}, "refractive_indices_for_light_polarised": {"across c": 2.553, "along c": 2.597}}, "ground_state": {"method": "r²SCAN", "program": "dft", "energy_above_hull_meV_per_atom": 9, "magnetic_order": "none"}, "notes_on_the_results": {"notes": ["The electrons' response keeps r²SCAN's own gap, which is about 2.4 eV on its k-mesh, though a mesh can miss the band edges. The cell is clamped, as above its acoustic resonances, so the part that a piezoelectric strain adds is left out.", "The product n³r is largest for about the same light and field as r.", "The ratio of n³r to the clamped permittivity along the field is largest for about the same light and field as r."]}, "run_times": {"this_property": ["r²SCAN DFPT Raman tensors and χ⁽²⁾ with their ground state (7 atoms, 4×4×4 k-mesh, 7×7×7 k-mesh for the density and further k-points of its own for the field's response): 2.8 min on 16 vCPUs (Intel Xeon).", "r²SCAN DFPT Γ-point phonons, permittivity and Born charges with their ground state (7 atoms, 5×5×5 k-mesh, further k-points of its own for the field's response): 26 s on 16 vCPUs (AMD EPYC).", "Together these used 51 vCPU-minutes."]}}